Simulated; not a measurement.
{"formula": "La4Pd", "space_group": "I4/m", "property": "optical response and colour of a metal", "method": {"name": "r²SCAN", "program": "dft", "known_error": "In our tests on 21 metals, its reflectance near 633 nm missed the measured one by 4 percentage points in the median, but by 19 to 28 in copper, TiN and AuAl₂, and in an earlier test by 38 in VN."}, "notes": ["The spectrum is that of independent particles, without local fields or spin–orbit coupling. The free electrons' damping isn't calculated, but taken as 0.1 eV. The transitions between bands are smeared by 0.1 eV, and their lifetimes, which would smooth peaks and dips, are left out.", "A reflectance is a flat surface's at normal incidence, and the colour is that of its mirror reflection in daylight. They and ε are means over polarisations. The film is free-standing and has that mean ε, and the sunlight is AM1.5G. The sphere is far smaller than the wavelength, and a value for a range is a mean over photon energy.", "These are the figures of the magnetic order that is given, and can change much with that order. The plasma energy and colour can be far off if the moments are false. r²SCAN misplaces the f levels of La, so the transitions from or to them are unreliable.", "The lowest plasmon is taken as the first energy at which ε₁ rises through zero with an ε₂ under 2, or under 5 if that zero is sharp. The strongest peak of energy loss can lie far higher. Over 8 eV ε₁ often grazes zero, so the plasmon can be many eV wide, and another zero could have counted. Its energy hasn't been tested against measurement."], "caution": "The crystal's structure or ground state is in some doubt; see the notes after the results.", "structure": {"cell": {"a": 9.326, "c": 3.8}, "sites": [["La", "8h", 0.2406, 0.4262, 0], ["Pd", "2a", 0, 0, 0]], "relaxed_in": "r²SCAN", "starting_structure": "a calculated one from the Alexandria database"}, "values": {"unscreened_plasma_energy_of_free_electrons_eV": 2.93, "polarisation_of_plasmon_and_onset": "none, as they are those of the mean ε", "lowest_plasmon_eV": 10.53, "interband_onset_eV": null, "reflectance_percent": {"450 nm": 57, "550 nm": 64, "633 nm": 65, "650 nm": 65}, "permittivity_at_633_nm": {"ε1": -9.9, "ε2": 22}, "interband_ε2": {"0.5 eV": 76, "0.75 eV": 53, "1 eV": 41, "1.25 eV": 36, "1.5 eV": 33, "2 eV": 21, "3 eV": 9.6, "5 eV": 5.1}, "plasmonic_quality_−ε1/ε2_at_633_nm": 0.46, "colour_CIELAB": {"L*": 84, "a*": -1, "b*": 6, "C*": 6}, "sunlight_absorbed_by_an_opaque_piece_percent": 36, "daylight_through_a_10_nm_film_percent": 24, "width_of_hyperbolic_range_eV": 0.0, "absorption_of_a_small_sphere_in_water_um2_per_um3": {"400 to 700 nm": 19, "700 to 1350 nm": 4.2}, "mean_interband_ε2_from_800_to_2500_nm": 45}, "ground_state": {"method": "r²SCAN", "program": "dft", "energy_above_hull_meV_per_atom": 51, "magnetic_order": "antiferromagnetic"}, "notes_on_the_results": {"notes": ["With the transitions between bands, the lowest plasmon lies at 10.53 eV, where the mean ε₁ rises through zero and ε₂, with the free electrons' part, is 0.63.", "The mean ε₂ of the transitions between bands is already over 1 at 0.3 eV, the lowest energy that is looked at, so no onset is given. A clear window, in which it stays under 1 just above the plasmon, is looked for only where the plasmon lies under 5 eV.", "The absorption of a small sphere of it in water has no strong, clear peak between 0.5 and 5 eV, but rises to 103 μm² per μm³ by 5 eV. The sphere's plasmon needs ε₁ near −3.5 and a small ε₂.", "The remaining notes are on the crystal's structure and ground state.", "DFT often gives a metal weak moments that the real one lacks, so this one's may not be real."]}, "run_times": {"this_property": ["r²SCAN single point with independent-particle optics (5 atoms, 648 k-points, 130 bands, k·p interpolation between the k-points, spin-polarised): 81 s on 16 vCPUs (AMD EPYC)."]}}